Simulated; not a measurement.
{"material": "amorphous La₅₆Al₃₃Zr₁₁ oxide", "nominal_atomic_percent": {"Al": 12.92, "La": 21.92, "O": 60.86, "Zr": 4.31}, "how_its_cells_were_made": "The learned potential PET-MAD-S 1.6 cooled 6 melts of about 100 atoms (starting temperature 3700 to 4000 K) at 82 to 87 K/ps, with its pressure corrected to DFT's, to 45% of their starting temperature, and then to 300 K in a few ps. VASP, in r²SCAN+rVV10 without spin, then relaxed each glass's atoms and volume at 0 K. Springs kept the hot anions from pairing. So fast a quench leaves more disorder than a real glass has, and the composition may really crystallise or unmix.", "cell": "Number 5 of 6. One cell's values scatter about the glass's.", "atoms_in_the_cell": {"Al": 13, "La": 21, "O": 59, "Zr": 4}, "structure": {"method": "A learned potential's quench, last relaxed in r²SCAN+rVV10 by our DFT code.", "cubic_cell_side_angstrom": 11.353, "positions_angstrom": {"Al": [[8.65, 2.23, 8.46], [9.82, 4.43, 1.36], [1.95, 0.83, 5.01], [1.68, 2.94, 10.03], [5.74, 1.88, 9.41], [8.32, 11.16, 9.36], [8.18, 7.03, 2.83], [10.05, 4.56, 9.91], [2.67, 5.73, 3.24], [11.07, 7.63, 6.04], [1.72, 9.02, 0.35], [0.06, 10.37, 6.58], [3.21, 3.82, 5.42]], "La": [[9.89, 8.01, 9.47], [1.25, 5.88, 0.44], [3.08, 1.12, 7.96], [4.2, 4.95, 8.84], [2.12, 8.13, 8.59], [7.45, 9.73, 1.43], [8.56, 1.5, 0.89], [8.04, 9.43, 5.97], [5.26, 0.51, 3.57], [11.12, 4.82, 4.18], [8.79, 1.44, 4.73], [7.3, 5.3, 10.98], [0.08, 11.16, 10.25], [5.0, 7.24, 1.49], [2.65, 9.0, 3.42], [10.71, 10.16, 3.26], [5.08, 6.52, 5.76], [4.27, 10.95, 0.25], [1.24, 1.98, 1.84], [8.59, 5.83, 7.06], [6.08, 8.25, 9.06]], "O": [[4.74, 0.47, 9.55], [1.85, 1.23, 10.17], [8.8, 8.62, 3.25], [8.01, 4.27, 5.35], [3.03, 2.09, 5.65], [7.42, 7.3, 1.22], [9.0, 0.06, 2.72], [2.51, 3.69, 11.35], [8.74, 3.92, 8.84], [7.91, 2.02, 6.9], [9.03, 5.51, 2.55], [7.69, 9.94, 8.34], [2.42, 3.27, 8.49], [5.36, 3.24, 10.49], [2.78, 7.86, 1.06], [2.21, 4.25, 4.06], [9.98, 10.91, 5.66], [2.97, 4.99, 6.71], [1.39, 0.17, 6.55], [11.31, 4.04, 6.38], [10.09, 6.56, 5.08], [4.79, 9.56, 2.52], [0.43, 8.21, 10.86], [10.88, 1.1, 0.71], [1.0, 6.85, 6.93], [3.11, 11.06, 4.33], [7.9, 6.84, 9.36], [2.49, 9.85, 10.35], [9.71, 0.85, 8.85], [6.87, 7.62, 6.66], [5.2, 2.45, 7.82], [4.22, 7.48, 7.87], [1.14, 6.5, 2.92], [9.04, 3.58, 0.01], [6.99, 11.12, 4.83], [3.53, 5.23, 1.78], [7.42, 1.4, 9.61], [10.54, 5.83, 8.67], [3.79, 1.84, 1.77], [0.19, 3.71, 9.7], [0.2, 9.75, 8.24], [6.81, 6.31, 3.71], [0.12, 4.05, 1.79], [3.74, 6.98, 3.86], [6.2, 4.22, 1.66], [6.35, 0.44, 1.34], [9.75, 8.11, 7.12], [6.63, 2.43, 4.23], [8.95, 3.08, 2.73], [4.92, 4.19, 5.04], [1.28, 10.13, 1.64], [10.15, 5.71, 11.33], [2.1, 6.0, 9.44], [8.9, 10.44, 10.87], [5.25, 6.23, 10.61], [5.71, 9.21, 11.19], [0.49, 9.08, 5.32], [0.62, 1.07, 3.88], [6.21, 4.96, 7.36]], "Zr": [[4.37, 3.54, 0.96], [0.97, 4.92, 7.78], [7.33, 4.27, 3.41], [6.34, 3.27, 6.27]]}}, "density": {"method": "The volume that VASP's r²SCAN+rVV10 gave after the learned potential's quench.", "known_error": "It was 4% from the measured density (root mean square) in 45 oxide glasses and dense films.", "g_per_cm3": 5.19}, "thermal_conductivity": {"method": "Calculated by the harmonic theory of Allen and Feldman, in r²SCAN+rVV10 without spin, by our plane-wave PAW DFT code. That relaxed the cell's atoms again at its volume, to 0.003 eV/Å, and found its force constants by perturbation theory, at 500 eV and Γ. They were interpolated to 4×4×4 wavevectors, with the long-ranged forces of the Born charges. A mode's diffusivity sums its couplings to the others by the heat flux, and we gave that sum's delta function a Gaussian's standard deviation of 1 meV, which is four spacings of the lower half of the modes. The modes have Bose–Einstein statistics, and the structure is frozen at every temperature. Anharmonicity, the long free paths of sound waves, any electrons' heat and a film's interfaces are left out.", "known_error": "It usually reads low, and it failed its check on films. For about 55 bulk oxide glasses at room temperature, it gave a median 0.8 of the measured value, and 0.65 to 1.1 for eight in ten. About a quarter of those were measured as diffusivities, which we multiplied by our own heat capacities. For 19 oxide and nitride films the median was 0.8 too, but that range was 0.5 to 1.6, and it predicted the changes between one laboratory's films no better than assuming none. In–Zn and In–Ga–Zn oxides read 0.45 to 0.75, and no oxide of Hf or Zr could be checked. Other temperatures are nearly unchecked, and the cold values can be much lower still, as Si₃N₄'s was at 100 K.", "at_300_k_w_per_m_k": 0.746, "along_x_y_and_z_at_300_k_w_per_m_k": [0.751, 0.762, 0.724], "by_temperature_w_per_m_k": {"100 K": 0.388, "150 K": 0.531, "200 K": 0.63, "250 K": 0.698, "300 K": 0.746, "400 K": 0.804, "500 K": 0.836, "600 K": 0.855}}, "dielectric_response": {"method": "Perturbation theory in r²SCAN+rVV10 by our DFT code, on a shifted 2×2×2 mesh, with the ions' part from the harmonic modes at Γ. One soft mode can dominate that part in a cell.", "known_error": "These weren't themselves checked against measurements. In 356 oxide cells both constants were a median 2% above those of a method in VASP, whose static constant erred by about 25% against measured oxides. That one was 1.6 to 1.8 times too high for five of nine films with much La or Zr, and only 0.4 to 0.6 of the four highest measured constants, those of Nb₂O₅, SrTa₂O₆, LaLuO₃ and a bismuth borate.", "electronic_dielectric_constant": 3.74, "static_dielectric_constant": 19.3, "mean_born_charges_e": {"Al": 2.67, "La": 4.0, "O": -2.33, "Zr": 4.66}}, "run_times": ["r²SCAN+rVV10 relaxation, perturbation theory with a field and Allen–Feldman sums in our DFT code (97 atoms): 672 s on 16 vCPUs (AMD EPYC)."]}